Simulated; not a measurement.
{"formula": "C7H8MnN4O3", "space_group": "P-1", "property": "Bader charges", "method": {"name": "r²SCAN+rVV10, with Bader's analysis of the density", "program": "our DFT code", "known_error": "In our tests on over 100 crystals, our DFT code's and VASP's mean charges of an element differed by 0.01 e in the median, and by about 0.3 e at most, in perchlorates, where our DFT code's match a calculation with all the electrons."}, "notes": ["Sites are numbered by element in the order of the structure's list, and are given only where an element's atoms differ by 0.05 e or more.", "A Bader charge is not an oxidation state: in a salt it's usually smaller, and in an alloy it also counts how the atoms share the space.", "Our own script averages the atoms' charges, and gives any maximum of the density on a bond between two like atoms of a non-metal or metalloid to those atoms.", "The remaining notes are on the crystal's structure and ground state.", "r²SCAN makes azides too stable beside N₂. So an azide can seem stable though the real one would release energy by giving off N₂.", "Without a U, the gap in r²SCAN+rVV10 of a compound with moments on an open d shell can be several times too narrow.", "r²SCAN+rVV10 can choose the wrong magnetic order, or give one to a crystal that really has none."], "structure": {"cell": {"a": 7.264, "b": 7.43, "c": 9.395, "alpha": 82.42, "beta": 72.81, "gamma": 62.15}, "sites": [["Mn", "1a", 0, 0, 0], ["Mn", "1e", 0.5, 0.5, 0], ["C", "2i", 0.0982, 0.7349, 0.5462], ["C", "2i", 0.1114, 0.688, 0.4051], ["C", "2i", 0.2094, 0.647, 0.7817], ["C", "2i", 0.216, 0.5863, 0.6357], ["C", "2i", 0.2451, 0.4895, 0.3496], ["C", "2i", 0.3472, 0.3879, 0.5802], ["C", "2i", 0.3625, 0.3396, 0.4384], ["O", "2i", 0.1336, 0.8353, 0.8052], ["O", "2i", 0.1508, 0.2067, 0.8848], ["O", "2i", 0.2809, 0.5105, 0.8771], ["N", "2i", 0.2636, 0.4433, 0.2033], ["N", "2i", 0.3039, 0.818, 0.0636], ["N", "2i", 0.3497, 0.9087, 0.1312], ["N", "2i", 0.3909, 0.9998, 0.1972], ["H", "2i", -0.0062, 0.8878, 0.5902], ["H", "2i", 0.0164, 0.8034, 0.3376], ["H", "2i", 0.1256, 0.5394, 0.1737], ["H", "2i", 0.1736, 0.3203, 0.9044], ["H", "2i", 0.2966, 0.1122, 0.8312], ["H", "2i", 0.2943, 0.2956, 0.1947], ["H", "2i", 0.4453, 0.2725, 0.6456], ["H", "2i", 0.4675, 0.186, 0.3951]], "relaxed_in": "r²SCAN+rVV10", "starting_structure": "a measured one from the Crystallography Open Database"}, "values": {"mean_charges_e": {"Mn": 1.57, "C": 0.27, "O": -1.28, "N": -0.51, "H": 0.3}, "charges_of_unlike_sites_e": {"C1": -0.03, "C2": -0.02, "C3": 1.65, "C4": -0.02, "C5": 0.36, "C6": -0.02, "C7": -0.01, "O1": -1.29, "O2": -1.25, "O3": -1.3, "N1": -1.25, "N2": -0.44, "N3": -0.2, "N4": -0.16, "H1": 0.08, "H2": 0.07, "H3": 0.43, "H4": 0.63, "H5": 0.61, "H6": 0.46, "H7": 0.08, "H8": 0.06}, "mean_basin_volumes_Å3": {"Mn": 10.1, "C": 9.3, "O": 15.8, "N": 13.2, "H": 4.4}}, "ground_state": {"method": "r²SCAN+rVV10", "program": "our DFT code", "energy_above_hull_meV_per_atom": 212, "magnetic_order": "ferrimagnetic"}, "notes_on_the_results": {"notes": ["The remaining notes are on the crystal's structure and ground state.", "Its volume ends 6% smaller than in the measured structure from which it began. The calculation leaves out thermal and zero-point expansion."]}, "run_times": {"this_property": ["Our DFT code, r²SCAN+rVV10 single point with Bader charges (46 atoms, 120 k-points, spin-polarised): 2.2 min on 16 vCPUs (AMD EPYC)."]}}